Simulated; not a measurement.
{"formula": "Ba2WO3F4", "space_group": "Cc", "property": "point defect", "of": {"defect": "W vacancy"}, "method": {"name": "r²SCAN supercell at one k-point, searched from several starting structures in PBEsol, corrected for its size, and set against HSE06's band edges", "program": "VASP 6.6.1, with our DFT code for the band edges and the permittivity, and pydefect 0.10.1 for the correction"}, "notes": ["Charges from +2 to −6 were calculated, in a supercell of 80 atoms whose images lie 11.5 Å apart. There, at one mean-value k-point, away from Γ, VASP relaxed 80 defect structures with PBEsol, and then, with r²SCAN, the best at each charge that the defect held. A relaxation stops, often at its first step in the second functional, once it is predicted to gain under 4 meV more in the first or 8 meV in the second, and that gain is counted. One that runs out of steps may have up to 50 meV left. The size correction (after Kumagai and Oba) uses a static permittivity of 10.4 to 19.5 by axis.", "The band edges are HSE06's, by our DFT code, 5.3 eV apart. Aligned by the mean electrostatic potential, HSE06's valence-band top lies 0.73 eV below r²SCAN's, and its conduction-band bottom 0.43 eV above r²SCAN's, whose gap is 4.13 eV with the supercell's settings. These values leave out spin–orbit coupling, which narrows the ground state's gap by 0.11 eV. Unless it is said below, a deep level stays put while those edges move, so its depth changes by that edge's shift.", "Each charge's spin was chosen at a k-point that splits degenerate levels, and in PBEsol unless another came close there, so a higher one may be the true one. Only the nearest neighbours are listed, so longer bonds may be left out.", "The remaining notes are on the crystal's structure and ground state.", "In a wide-gap oxide of Ti, V, Nb, Ta, Mo or W, the gap in r²SCAN is typically 0 to 15% below the measured edge of absorption, by our tests.", "With spin–orbit coupling a gap in r²SCAN is usually too narrow, so it needn't be nearer the real one than the gap without."], "caution": "Some of these results are doubtful; see the notes after them.", "structure": {"cell": {"a": 11.481, "b": 9.438, "c": 7.186, "beta": 126.06}, "sites": [["Ba", "4a", 0, 0.1181, 0], ["Ba", "4a", 0.2076, 0.3246, 0.6716], ["W", "4a", 0.3827, 0.031, 0.5483], ["O", "4a", 0.0583, 0.4077, 0.1783], ["O", "4a", 0.2833, 0.1835, 0.3929], ["O", "4a", 0.3674, 0.0607, 0.7919], ["F", "4a", 0.0022, 0.1507, 0.3785], ["F", "4a", 0.1886, 0.0834, 0.893], ["F", "4a", 0.32, 0.4628, 0.0567], ["F", "4a", 0.4619, 0.1664, 0.1905]], "relaxed_in": "r²SCAN", "starting_structure": "a calculated one from the Materials Project"}, "values": {"stable_charges": null, "transition_levels": null}, "ground_state": {"method": "r²SCAN", "program": "our DFT code", "energy_above_hull_meV_per_atom": 0, "magnetic_order": "none"}, "notes_on_the_results": {"notes": ["The defect's levels aren't settled, since at a charge of −2 and −4 a run didn't finish or didn't settle.", "The study goes on without counting those runs of the defect, so none of the numbers below is settled. As the Fermi level rises through the gap, the defect's charge goes from +2 to +1, then 0, then −1, then −2, then −3. (+2/+1) lies 0.38 eV above the valence-band top and 4.92 eV below the conduction-band bottom. (+1/0) lies 1.79 eV above the valence-band top and 3.51 eV below the conduction-band bottom. (0/−1) lies 2.02 eV above the valence-band top and 3.27 eV below the conduction-band bottom. (−1/−2) lies 2.60 eV above the valence-band top and 2.69 eV below the conduction-band bottom. (−2/−3) lies 4.17 eV above the valence-band top and 1.12 eV below the conduction-band bottom.", "At a charge of −3, with one unpaired electron and 94% of the atoms' spin on two O, one O atom nearby moves 1.7 Å, and then has 1 O at 1.35 Å. At a charge of −2, with two unpaired electrons and 93% of the atoms' spin on two O, one O atom nearby moves 1.4 Å, and then has 1 O at 1.23 Å. At a charge of −1, with one unpaired electron and 87% of the atoms' spin on two O, one O atom nearby moves 1.7 Å, and then has 1 O at 1.27 Å, while one other O atom moves 1.4 Å, and 3 atoms have between them formed 2 O–O bonds of 1.27 to 1.47 Å. At a charge of 0, one O atom nearby moves 1.7 Å, into the empty site, and then has 1 O at 1.26 Å, while one other O atom moves 1.4 Å, and 3 atoms have between them formed 2 O–O bonds of 1.26 to 1.40 Å. At a charge of +1, with one unpaired electron and 76% of the atoms' spin on two O, one O atom nearby moves 2.2 Å, into the empty site, and then has 1 O at 1.36 Å, while one other O atom moves 1.5 Å, and 4 atoms have between them formed 2 O–O bonds of 1.27 to 1.36 Å.", "Formation energy, not settled: 6.58 eV with the Fermi level in mid-gap (5.09 eV at the valence-band top and 0.16 eV at the conduction-band bottom), under the conditions of growth that favour the defect most, with a chemical potential, counted from the element at 0 K, of −6.17 eV for W, in equilibrium with O₂ gas at 1000 K and 1 bar and solid BaF₂ from the Materials Project. Under the conditions that favour it least, it costs 6.17 eV more.", "At a charge of −1 the defect can capture an electron from the conduction-band bottom, which frees 2.69 eV. Its luminescence isn't settled, since with the atoms held the charge of −2 didn't stay on the defect, so these numbers are only for information. The atoms then rearrange, by 10.0 amu^½ Å in mass-weighted distance, and give 2.85 eV to phonons, which is more than that, so it gives off no light. Of that relaxation, 0.10 eV is the correction for the cell's size, mostly for the ions' polarisation beyond it. The motion and its forces are only those within the cell. An atom moves by 1.5 Å or more, so that distance is too long if a like site lies nearer. By the forces that set off that motion, the phonons' mean energy is 19 meV, and so the Huang–Rhys factor is 149. The two states' parabolas cross 0.00 eV up, which is the classical barrier to capture without light. Any error in HSE06's gap passes into these energies.", "At a charge of +2, −2 and −4 at least one starting structure didn't settle, or rearranged the whole cell, and is left out. At a charge of −4 or above, the vacancy's holes can bond the anions around it in many ways. So further starting structures brought those anions together, or moved one towards the empty site. The most promising new structures, if any, were also relaxed in r²SCAN, and count where it finds them clearly lower. A still lower one isn't ruled out. Not every starting structure settled in the search for a distortion that traps a hole at a charge of −4, so a lower state at a charge of −3 may have been missed.", "These further numbers aren't settled. At a charge of −3 the search for a trapped hole found one that is bound by 5.25 eV, but its level reached the gap's other edge, where this method can't follow it."], "on_the_method": {"known_error": "This sort of defect wasn't checked systematically, but donors' levels deeper than 0.1 eV were 0.4 eV from measured ones on average, and anion vacancies' 0.6 eV; formation energies were 0.5 eV off for Schottky and Frenkel pairs, nearly all in halides, and a like calculation of neutral oxygen vacancies was 0.8 eV off."}}, "run_times": {"this_property": ["Our DFT code, r²SCAN single point (20 atoms, 32 k-points): 19 s on 4 vCPUs (Intel Xeon).", "Our DFT code, HSE06 single point with band energies (20 atoms, 18 k-points, bands at 2 k-points): 53 s on 16 vCPUs (AMD EPYC).", "Our DFT code, r²SCAN single point with band energies (20 atoms, 60 k-points, bands at 4 k-points): 28 s on 4 vCPUs (Intel Xeon).", "Our DFT code, r²SCAN DFPT Γ-point phonons, permittivity and Born charges with their ground state (20 atoms, 32 k-points, further k-points of its own for the field's response): 57 s on 16 vCPUs (AMD EPYC).", "pydefect, finite-size charge corrections, 77 runs: 1 to 4 s each on 4 vCPUs, summing to 3.0 min.", "Its runs, timed or not, include those on the perfect crystal, and any on an element, but not those behind its hull of competing phases."]}}